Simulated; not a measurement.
{"formula": "BaB2Se4", "space_group": "Cccm", "property": "point defect", "of": {"defect": "interstitial Ba"}, "method": {"name": "r²SCAN+rVV10 supercell at one k-point, searched from several starting structures in PBEsol, corrected for its size, and set against HSE06's band edges", "program": "VASP 6.6.1, with our DFT code for the band edges and the permittivity, and pydefect 0.10.1 for the correction"}, "notes": ["Charges from +2 to −2 were calculated, in a supercell of 56 atoms whose images lie 11.1 Å apart. There, at one mean-value k-point, away from Γ, VASP relaxed ten defect structures with PBEsol, and then, with r²SCAN+rVV10, the best at each charge that the defect held. A relaxation stops, often at its first step in the second functional, once it is predicted to gain under 4 meV more in the first or 8 meV in the second, and that gain is counted. One that runs out of steps may have up to 50 meV left. The size correction (after Kumagai and Oba) uses a static permittivity of 7.5 to 9.9 by axis.", "Only its likeliest places were calculated, so a lower one may have been missed. Only the nearest neighbours are listed, so longer bonds may be left out. HSE06 often makes so wide a gap too narrow, by a few tenths of an eV or, in the widest, by over 2 eV, so levels may lie further from one edge or both than is given, and one just inside the true gap may be missed. The edges' error also passes into the formation energies of charged states, and of those with a shallow or localised carrier.", "The remaining notes are on the crystal's structure and ground state.", "The crystal lies 16 meV per atom above another structure of this formula, one built by analogy with a form of BaB₂S₄, in space group Cc.", "The gap in r²SCAN+rVV10 is typically 20 to 30% too narrow, by our tests."], "caution": "Some of these results are doubtful; see the notes after them.", "structure": {"cell": {"a": 5.542, "b": 11.079, "c": 11.089}, "sites": [["Ba", "4a", 0, 0, 0.25], ["B", "8l", 0.0002, 0.2517, 0], ["Se", "8k", 0.25, 0.25, 0.1393], ["Se", "8l", 0.2495, 0.8894, 0]], "relaxed_in": "r²SCAN+rVV10", "starting_structure": "a calculated one, made by putting other elements into a structure from the Materials Project or the Crystallography Open Database and relaxing it with the learned potential PET-OMat"}, "values": {"host_band_gap_eV": 2.54, "stable_charges": [2, 1, 0], "further_charges_may_be_stable": true, "transition_levels": [{"charges": "+2/+1", "above_valence_band_eV": 1.6, "below_conduction_band_eV": 0.94}, {"charges": "+1/0", "above_valence_band_eV": null, "below_conduction_band_eV": null}], "formation_energy_with_fermi_level_at_valence_band_top_eV": {"+2": 1.06, "+1": 2.66, "0": null}, "formation_energy_with_fermi_level_in_mid_gap_eV": 3.6, "growth_for_these_energies": {"favours_the_defect": "most", "chemical_potentials_from_elements_at_0_K_eV": {"Ba": -4.84}, "in_equilibrium_with": ["the phases into which the crystal would decompose, in its place", "solid Ba₂B₄Se₁₃ from the Materials Project", "solid Ba₇B₄Se₁₃ from the Materials Project"]}, "unpaired_electrons": {"+2": 0, "+1": 1}, "capture_of_a_carrier": {"charge_before": 1, "captures": "hole", "zero_phonon_line_eV": 1.6, "relaxation_energy_eV": 0.15, "mean_phonon_energy_meV": null, "huang_rhys_factor": null, "classical_barrier_to_nonradiative_capture_eV": null, "emission_peak_if_radiative_eV": 1.45, "emission_width_at_300_K_eV": 0.21}}, "ground_state": {"method": "r²SCAN+rVV10", "program": "our DFT code", "energy_above_hull_meV_per_atom": 16, "magnetic_order": "none"}, "notes_on_the_results": {"notes": ["Aligned by the mean electrostatic potential, HSE06's valence-band top lies 0.30 eV below r²SCAN+rVV10's, and its conduction-band bottom 0.36 eV above r²SCAN+rVV10's, whose gap is 1.87 eV with the supercell's settings. Unless it is said below, a deep level stays put while those edges move, so its depth changes by that edge's shift.", "The level (+1/0) isn't given: a further electron may well be held like the one before it, but this method can't show how deeply. It isn't known whether the defect can turn negative.", "At a charge of +2, it has 8 Se at 3.29 Å, 2 Ba at 3.48 Å and 4 B at 3.82 Å, and 2 Ba atoms have moved 0.7 Å away from it. At a charge of +1, with one unpaired electron and 88% of the atoms' spin on three Ba, it has 8 Se at 3.32 Å, 2 Ba at 3.51 Å and 4 B at 3.87 Å, and 2 Ba atoms have moved 0.7 Å away from it.", "These energies put the crystal 13 meV per atom above its competing phases of other formulas, which is within the functional's error, so it is taken as level with them, which narrows the chemical potentials' range or fixes them. From its element at 0 K, whatever else that would form, it costs 4.84 eV less.", "At a charge of +1 the defect can capture a hole from the valence-band top, which frees 1.60 eV. The atoms then move, by 1.9 amu^½ Å in mass-weighted distance, and give 0.15 eV to phonons, so the emission peaks at 1.45 eV. Of that relaxation, 0.09 eV is the correction for the cell's size, mostly for the ions' polarisation beyond it. The motion and its forces are only those within the cell. They relax too little within the cell for the phonons' energy to be told from noise, but by a classical estimate the band is 0.21 eV wide at half its height at 300 K. As it came, that energy is 21 meV, for a Huang–Rhys factor of 7.2, which is only for information. The two states' parabolas cross 3.5 eV up, which is the classical barrier to capture without light. Any error in HSE06's gap passes into these energies. With so little relaxation the barrier can't be told from noise either. In our tests in GaN, this method's emission peaks were 0.15 to 0.9 eV too low.", "These further numbers aren't settled. By r²SCAN+rVV10's own states, at +2, +1 and 0, (+1/0) lies 0.76 eV inside the conduction band. A carrier in a wide orbital is counted from its band edge there, and moves with it from r²SCAN to HSE06. The energy of so spread an electron depends on the cell. At its one k-point, the perfect crystal's lowest empty level lies 0.36 eV above the conduction-band bottom.", "These numbers aren't settled, and are only for information. With the Fermi level at the valence-band top, the formation energy came out at 5.10 eV or less at a charge of 0. A bound isn't a run's energy, but that of the next charge with a weakly bound carrier added."], "on_the_method": {"known_error": "This sort of defect wasn't checked systematically, but donors' levels deeper than 0.1 eV were 0.4 eV from measured ones on average, and anion vacancies' 0.6 eV; formation energies were 0.5 eV off for Schottky and Frenkel pairs, nearly all in halides, and a like calculation of neutral oxygen vacancies was 0.8 eV off."}}, "run_times": {"this_property": ["Our DFT code, r²SCAN single point, 2 runs (14 atoms): 9 s (24 k-points) and 20 s (144 k-points) on 4 vCPUs (AMD EPYC).", "Our DFT code, r²SCAN single point with band energies (14 atoms, 24 k-points, bands at 56 k-points): 12 s on 16 vCPUs (AMD EPYC).", "Our DFT code, r²SCAN single point with band energies, 2 runs (14 atoms): 12 s (81 k-points, bands at 4 k-points) and 13 s (24 k-points, bands at 8 k-points) on 4 vCPUs.", "Our DFT code, HSE06 single point with band energies (14 atoms, 24 k-points, bands at 1 k-point): 96 s on 16 vCPUs (Intel Xeon).", "Our DFT code, r²SCAN DFPT Γ-point phonons, permittivity and Born charges with their ground state (14 atoms, 48 k-points, further k-points of its own for the field's response): 2.6 min on 16 vCPUs (Intel Xeon).", "pydefect, finite-size charge corrections, 11 runs: 2 to 3 s each on 4 vCPUs (AMD EPYC), summing to 23 s.", "Its runs, timed or not, include those on the perfect crystal, and any on an element, but not those behind its hull of competing phases."]}}